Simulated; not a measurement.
{"material": "amorphous SiO₂/largely crystalline HfO₂ with an oxide layer of 50% Ra and 50% Yb", "family": "dipole layers between amorphous silica and largely crystalline hafnia", "design": {"dopant": "Yb", "codopant": "Ra", "share": 50}, "added_cations_1e14_per_cm2": {"Ra": 3.63, "Yb": 3.63}, "method": "Learned potentials made this structure. NEP89 quenched the two films, and PET-MAD relaxed them, and then, with every mass set to 25 u, melted the middle of the stack at 5000 K, held it at 3200 K for 4.5 ps, cooled it to 1400 K in 9 ps and then to 100 K, and relaxed it. r²SCAN in VASP at 420 eV (PAW, Γ point, dipole correction) then relaxed it for up to 12 steps, towards 0.12 eV/Å. Atoms tagged 0 stayed where the potentials put them, and those tagged 2 moved as one body. A threshold shift is the vacuum step of a blank, which is the same stack with a layer of HfO₂, less this stack's. The learned potential is poor for open 4f shells, so it melted Lu in place of Yb, and only the DFT relaxation tells the two apart. There Yb is trivalent, with its 4f electrons held in the core, so their levels are left out of the gap. Our DFT code has no PAW file of Eu, Gd or Yb with 4f in the core, so VASP calculated these cells. The undoped ones are our DFT code's.", "check_against_measurements": "This method missed its check: for six elements, differences between mean shifts were 0.32 V off, where 0.25 was allowed and predicting no change gives 0.44. That supports a large change's direction, and not its size. The other quantities are unchecked. No measured shift was compared for Ra. No measured shift was compared for Yb.", "limits": "There is no silicon channel, gate metal or fixed charge, and the layer was put at the interface by hand. The potentials have no explicit long-range electrostatics. PET-MAD's energies favour large dipoles more than r²SCAN's do, so it probably exaggerates differences between layers. The slab's free faces can set its gap. The melt's height is fixed by an assumed volume for each oxide, which the added thickness mostly repeats.", "note": "This is one small glass. Its step scatters from glass to glass by 0.6 to 1.2 V, depending on the layer, so only the mean of many is a prediction. A state's shares are of its weight inside VASP's PAW spheres, and another division would give other shares.", "zero_of_the_shifts": "The blank only adds HfO₂ to HfO₂, which should shift nothing, yet its vacuum step lies 0.26 ± 0.05 V from that of the stack with no layer, for an unknown cause. So the zero of these shifts is unsure by about that much, and those from the blank were mostly more negative than the measured ones.", "threshold_shift_of_all_cells_V": {"mean": -0.791, "standard_error": 0.085, "cells": 128, "mean_from_the_stack_with_no_layer": -0.526}, "r2SCAN": {"vacuum_step_hafnia_less_silica_eV": 0.054, "slab_gap_eV": 3.651, "highest_filled_state_shares": {"Si": 0.0, "O": 0.93, "Hf": 0.05, "Yb": 0.0, "Ra": 0.02}, "lowest_empty_state_shares": {"Si": 0.15, "O": 0.36, "Hf": 0.01, "Yb": 0.45, "Ra": 0.03}, "threshold_shift_V": -1.659, "largest_force_left_eV_per_angstrom": 0.173, "dopants": {"Ra": {"effective_coordination_number": 5.94, "oxygen_bond_angstrom": 2.822, "share_of_its_oxygens_on_Si": 0.45, "share_of_its_oxygens_on_Hf": 0.64}, "Yb": {"effective_coordination_number": 4.5, "oxygen_bond_angstrom": 2.162, "share_of_its_oxygens_on_Si": 0.65, "share_of_its_oxygens_on_Hf": 0.3}}, "Si_O_Si_bridges": 41, "oxygens_on_one_Si": 14, "O_O_bonds": 0}, "structure_from_the_learned_potentials": {"cell_angstrom": [10.5, 10.5, 30.0], "elements": "Si Si O O Si O O Si O Si Si Si O O O O Si Si O O O O Si O O O O O Si O Si O O O O O Si O Si O Si O O O O O O O O O Si O Si Si Si Si O Si O O O O O Si Si O O O O O O Si O Hf O Hf O O O O O O O O O Hf O Hf Hf O O O O O O Hf Hf O Hf Hf O O O O O O Hf Hf O Hf Hf Hf O O Hf O Hf O O Hf O Hf O O Hf Hf O Hf O O O O O O Hf O O O O Hf O Hf O O O O O Yb Ra O Yb O Yb Ra O O O Ra O O Ra Yb", "tags": "011000010001101000101101010110100101011010111000000101110001111011010101222121111121211212211212111121122221112122212222222212112221112211221111111111111111111111", "positions_angstrom": [[4.136, 7.156, 6.501], [9.295, 6.848, 13.831], [8.031, 3.013, 11.67], [8.192, 3.64, 8.819], [0.783, 10.255, 6.153], [3.46, 0.611, 9.185], [5.888, 6.121, 8.72], [5.686, 6.215, 11.547], [10.328, 5.417, 8.098], [1.398, 2.364, 6.647], [1.23, 7.497, 6.072], [8.19, 7.924, 16.53], [8.981, 5.298, 13.878], [1.045, 3.868, 6.223], [3.542, 2.635, 10.76], [9.166, 0.664, 9.018], [3.33, 0.616, 7.578], [4.938, 7.411, 9.116], [5.393, 6.666, 13.044], [4.761, 0.127, 7.038], [2.585, 0.545, 14.456], [7.97, 1.749, 16.723], [5.347, 4.935, 7.698], [0.344, 7.207, 14.304], [4.253, 4.158, 8.607], [0.981, 9.446, 13.057], [7.31, 9.97, 7.254], [1.122, 6.639, 10.182], [8.722, 6.713, 10.888], [4.71, 5.647, 6.382], [8.658, 3.646, 10.353], [0.608, 2.029, 8.028], [0.932, 1.259, 5.518], [1.181, 0.943, 10.282], [3.703, 7.352, 8.06], [2.961, 5.147, 10.716], [5.804, 9.42, 7.322], [5.374, 4.658, 11.081], [6.355, 1.964, 16.703], [8.168, 1.87, 6.873], [10.468, 1.58, 9.421], [9.794, 10.191, 6.749], [5.919, 2.049, 15.132], [9.225, 7.425, 12.275], [2.282, 7.246, 12.346], [0.265, 6.257, 5.629], [1.03, 7.616, 7.702], [5.348, 8.243, 6.254], [2.071, 10.156, 7.171], [5.714, 8.797, 8.826], [7.937, 3.423, 7.246], [10.122, 2.874, 10.316], [8.584, 0.428, 7.496], [2.768, 1.205, 10.501], [4.057, 4.112, 10.242], [1.778, 5.926, 11.469], [6.418, 3.913, 7.069], [10.377, 4.962, 6.536], [2.784, 7.264, 5.644], [4.664, 7.315, 10.719], [0.732, 1.672, 13.078], [7.121, 6.71, 11.001], [9.405, 7.109, 17.205], [0.256, 6.779, 8.867], [1.558, 8.014, 13.634], [9.145, 5.142, 10.824], [2.973, 2.084, 6.948], [9.344, 7.389, 9.531], [0.846, 8.879, 5.302], [0.991, 4.967, 12.428], [8.918, 4.305, 6.291], [1.689, 0.406, 13.113], [3.557, 0.281, 24.634], [10.177, 7.279, 23.17], [6.043, 2.03, 22.87], [8.82, 5.337, 20.534], [6.041, 5.528, 22.878], [4.658, 7.24, 20.951], [5.232, 2.021, 19.56], [7.921, 0.564, 19.54], [4.603, 5.613, 18.829], [2.424, 0.225, 20.193], [0.792, 9.027, 22.878], [9.823, 2.908, 14.743], [0.789, 5.53, 22.884], [0.544, 7.182, 18.621], [10.129, 9.101, 18.923], [2.264, 2.03, 24.262], [5.946, 0.103, 19.339], [8.805, 3.778, 24.639], [8.766, 2.034, 22.675], [6.758, 7.41, 17.189], [9.928, 0.28, 21.121], [3.519, 2.036, 22.678], [7.092, 5.817, 19.604], [10.176, 3.779, 23.167], [3.355, 2.026, 20.415], [9.987, 5.271, 18.938], [1.065, 3.646, 18.909], [9.003, 2.035, 20.561], [6.042, 9.028, 22.875], [1.764, 7.71, 17.264], [10.041, 3.76, 21.078], [3.517, 9.027, 22.682], [3.555, 3.779, 24.637], [8.763, 5.528, 22.682], [2.263, 5.528, 24.267], [3.314, 9.021, 20.624], [4.565, 9.0, 18.913], [8.92, 9.133, 20.499], [2.263, 9.028, 24.266], [1.126, 2.369, 15.36], [8.806, 0.282, 24.629], [8.804, 7.279, 24.64], [7.512, 9.027, 24.263], [9.642, 7.239, 20.886], [10.18, 0.279, 23.162], [6.364, 3.778, 24.688], [3.514, 5.528, 22.68], [7.514, 2.03, 24.259], [3.554, 7.278, 24.635], [4.93, 0.28, 23.164], [6.366, 0.281, 24.688], [1.114, 3.777, 24.694], [3.202, 5.611, 20.461], [7.512, 5.528, 24.265], [6.073, 3.423, 17.411], [5.887, 3.977, 19.374], [1.117, 0.28, 24.688], [1.114, 7.281, 24.698], [6.364, 7.28, 24.691], [10.066, 2.212, 18.889], [4.857, 0.076, 21.064], [5.643, 0.65, 17.382], [4.926, 3.779, 23.163], [8.766, 9.025, 22.68], [4.677, 4.028, 20.99], [2.043, 7.49, 20.298], [0.792, 2.031, 22.875], [4.927, 7.277, 23.164], [2.617, 2.412, 18.582], [5.846, 7.303, 19.029], [7.62, 3.489, 20.255], [2.191, 3.769, 20.682], [0.595, 0.77, 16.402], [1.988, 5.489, 18.774], [8.273, 7.635, 14.853], [9.916, 3.635, 12.797], [2.844, 10.003, 16.968], [5.329, 10.239, 13.483], [4.364, 8.505, 12.941], [7.036, 8.736, 19.864], [9.46, 0.436, 17.689], [3.082, 5.46, 16.264], [2.961, 0.445, 11.956], [8.29, 9.526, 16.565], [2.898, 8.246, 14.5], [8.702, 4.462, 16.502], [0.955, 3.79, 16.801], [2.966, 3.091, 14.809], [7.935, 0.281, 14.217], [4.315, 1.688, 13.877]]}, "structure_after_r2SCAN": {"cell_angstrom": [10.5, 10.5, 30.0], "elements": "Si Si O O Si O O Si O Si Si Si O O O O Si Si O O O O Si O O O O O Si O Si O O O O O Si O Si O Si O O O O O O O O O Si O Si Si Si Si O Si O O O O O Si Si O O O O O O Si O Hf O Hf O O O O O O O O O Hf O Hf Hf O O O O O O Hf Hf O Hf Hf O O O O O O Hf Hf O Hf Hf Hf O O Hf O Hf O O Hf O Hf O O Hf Hf O Hf O O O O O O Hf O O O O Hf O Hf O O O O O Yb Ra O Yb O Yb Ra O O O Ra O O Ra Yb", "tags": "011000010001101000101101010110100101011010111000000101110001111011010101222121111121211212211212111121122221112122212222222212112221112211221111111111111111111111", "positions_angstrom": [[4.136, 7.156, 6.501], [9.402, 6.748, 13.813], [8.038, 2.982, 11.649], [8.192, 3.64, 8.819], [0.783, 10.255, 6.153], [3.46, 0.611, 9.185], [5.888, 6.121, 8.72], [5.729, 6.168, 11.528], [10.328, 5.417, 8.098], [1.398, 2.364, 6.647], [1.23, 7.497, 6.072], [8.406, 7.788, 16.523], [9.052, 5.205, 13.825], [1.045, 3.868, 6.223], [3.514, 2.614, 10.749], [9.166, 0.664, 9.018], [3.33, 0.616, 7.578], [4.938, 7.411, 9.116], [5.442, 6.582, 13.029], [4.761, 0.127, 7.038], [2.791, 0.495, 14.416], [8.224, 1.584, 16.62], [5.347, 4.935, 7.698], [0.452, 7.084, 14.283], [4.253, 4.158, 8.607], [1.089, 9.375, 13.15], [7.31, 9.97, 7.254], [1.155, 6.627, 10.15], [8.753, 6.697, 10.89], [4.71, 5.647, 6.382], [8.677, 3.636, 10.355], [0.608, 2.029, 8.028], [0.932, 1.259, 5.518], [1.186, 0.892, 10.259], [3.703, 7.352, 8.06], [3.011, 5.161, 10.683], [5.804, 9.42, 7.322], [5.416, 4.619, 11.032], [6.614, 1.807, 16.668], [8.168, 1.87, 6.873], [10.482, 1.562, 9.426], [9.794, 10.191, 6.749], [6.106, 1.883, 15.118], [9.297, 7.37, 12.269], [2.327, 7.201, 12.325], [0.265, 6.257, 5.629], [1.03, 7.616, 7.702], [5.348, 8.243, 6.254], [2.071, 10.156, 7.171], [5.714, 8.797, 8.826], [7.937, 3.423, 7.246], [10.142, 2.861, 10.303], [8.584, 0.428, 7.496], [2.77, 1.16, 10.519], [4.067, 4.081, 10.246], [1.812, 5.908, 11.439], [6.418, 3.913, 7.069], [10.377, 4.962, 6.536], [2.784, 7.264, 5.644], [4.702, 7.295, 10.716], [0.888, 1.583, 12.995], [7.148, 6.714, 10.982], [9.647, 6.974, 17.15], [0.256, 6.779, 8.867], [1.671, 7.923, 13.675], [9.164, 5.133, 10.78], [2.973, 2.084, 6.948], [9.358, 7.397, 9.527], [0.846, 8.879, 5.302], [1.01, 4.899, 12.328], [8.918, 4.305, 6.291], [1.835, 0.319, 13.124], [3.834, 0.109, 24.557], [10.454, 7.106, 23.093], [6.32, 1.857, 22.793], [9.113, 5.164, 20.47], [6.318, 5.356, 22.8], [4.955, 7.079, 20.904], [5.539, 1.856, 19.542], [8.206, 0.411, 19.49], [4.896, 5.444, 18.808], [2.733, 0.056, 20.168], [1.069, 8.855, 22.801], [10.104, 2.881, 14.729], [1.066, 5.357, 22.806], [0.8, 7.019, 18.556], [10.42, 8.949, 18.856], [2.541, 1.857, 24.185], [6.237, -0.07, 19.283], [9.082, 3.605, 24.562], [9.043, 1.862, 22.598], [6.986, 7.239, 17.168], [10.204, 0.117, 21.06], [3.796, 1.864, 22.601], [7.376, 5.649, 19.583], [10.454, 3.606, 23.09], [3.658, 1.863, 20.354], [10.266, 5.101, 18.882], [1.373, 3.479, 18.834], [9.301, 1.873, 20.489], [6.319, 8.856, 22.798], [2.028, 7.52, 17.229], [10.327, 3.591, 21.022], [3.794, 8.854, 22.604], [3.832, 3.606, 24.56], [9.04, 5.356, 22.605], [2.54, 5.355, 24.19], [3.621, 8.855, 20.555], [4.868, 8.831, 18.862], [9.222, 8.972, 20.421], [2.54, 8.855, 24.188], [1.381, 2.303, 15.309], [9.083, 0.109, 24.552], [9.081, 7.106, 24.563], [7.789, 8.855, 24.186], [9.926, 7.072, 20.818], [10.457, 0.107, 23.085], [6.641, 3.605, 24.611], [3.791, 5.356, 22.603], [7.791, 1.857, 24.182], [3.831, 7.106, 24.558], [5.207, 0.107, 23.087], [6.644, 0.108, 24.611], [1.391, 3.605, 24.617], [3.482, 5.444, 20.391], [7.789, 5.355, 24.188], [6.358, 3.264, 17.393], [6.182, 3.813, 19.346], [1.394, 0.107, 24.611], [1.391, 7.108, 24.621], [6.641, 7.107, 24.614], [10.354, 2.062, 18.823], [5.165, -0.103, 21.008], [5.901, 0.506, 17.363], [5.203, 3.606, 23.086], [9.043, 8.852, 22.603], [4.968, 3.853, 20.943], [2.355, 7.332, 20.238], [1.069, 1.858, 22.798], [5.204, 7.104, 23.087], [2.906, 2.21, 18.53], [6.134, 7.137, 19.029], [7.929, 3.329, 20.185], [2.497, 3.59, 20.609], [0.801, 0.691, 16.298], [2.258, 5.325, 18.753], [8.415, 7.555, 14.836], [9.987, 3.551, 12.8], [3.065, 9.906, 16.978], [5.493, 10.14, 13.381], [4.441, 8.459, 12.916], [7.338, 8.571, 19.807], [9.719, 0.309, 17.615], [3.451, 5.342, 16.282], [3.029, 0.3, 11.888], [8.506, 9.386, 16.586], [3.034, 8.138, 14.505], [8.949, 4.339, 16.541], [1.288, 3.651, 16.777], [3.189, 3.052, 14.65], [8.113, 0.082, 14.207], [4.533, 1.608, 13.838]]}, "run_times": ["melt and quench of 2 cells with the learned potential PET-MAD, 64 runs (162 atoms): 2,057 to 6,083 s each on 4 vCPUs (AMD EPYC, Intel Xeon).", "r²SCAN relaxation in VASP, 128 runs (162 atoms): 1,213 to 7,098 s each on 16 vCPUs (AMD EPYC, Intel Xeon).", "HSE06 single point in VASP, 4 runs (162 atoms): 1,849 to 2,240 s each on 16 vCPUs (AMD EPYC, Intel Xeon)."]}